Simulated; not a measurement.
{"formula": "MgGaF5", "space_group": "C222_1", "property": "Raman spectrum", "method": {"name": "harmonic modes at Γ, from force constants, Born charges and Raman tensors by perturbation theory in r²SCAN, with Placzek's formula for a powder's areas at 532 nm and 300 K, off resonance", "program": "The DFT code, with our own scripts for the modes, their symmetries and their areas", "known_error": "In our tests on 40 insulators, half of 110 measured Raman lines were met within 1.4%, and nine in ten within 7%; the line of largest area was the one that is measured strongest in 8 of 10 crystals (whose spectra we took from memory), and no efficiency was set against a measured one."}, "notes": ["Strongest means of largest area. Widths aren't calculated, and a narrow line may stand taller.", "Only a few kinds of bond are examined in naming a mode's motion, so it may also stretch others.", "The remaining notes are on the crystal's structure and ground state.", "The gap of a halide in r²SCAN is typically 25 to 35% too narrow, by our tests."], "structure": {"cell": {"a": 4.744, "b": 14.141, "c": 4.575}, "sites": [["Mg", "4b", 0, 0.1887, 0.25], ["Ga", "4b", 0, 0.4083, 0.25], ["F", "4a", 0.6626, 0, 0], ["F", "8c", 0.1716, 0.3026, 0.0338], ["F", "8c", 0.1953, 0.1018, 0.9973]], "relaxed_in": "r²SCAN", "starting_structure": "a calculated one, made by putting other elements into a structure from the Materials Project or the Crystallography Open Database and relaxing it with the learned potential PET-OMat"}, "values": {"lines_allowed_by_symmetry": 39, "strongest_line_cm-1": 594, "strongest_line_percent_of_area": 30, "strongest_line_efficiency_1e-9_per_cm_per_sr": 9.0, "total_efficiency_1e-9_per_cm_per_sr": 30, "lines": [{"frequency_cm-1": 116, "symmetry": "B1", "area_percent_of_strongest": "<1", "kinetic_energy_and_motion": "Ga 55%, F 38%"}, {"frequency_cm-1": 132, "symmetry": "A", "area_percent_of_strongest": 4, "kinetic_energy_and_motion": "F 95%"}, {"frequency_cm-1": 137, "symmetry": "B3", "area_percent_of_strongest": "<1", "kinetic_energy_and_motion": "F 71%, Ga 27%"}, {"frequency_cm-1": 155, "symmetry": "B2", "area_percent_of_strongest": 2, "kinetic_energy_and_motion": "F 97%"}, {"frequency_cm-1": 171, "symmetry": "B1", "area_percent_of_strongest": 2, "kinetic_energy_and_motion": "F 95%"}, {"frequency_cm-1": 187, "symmetry": "B1", "area_percent_of_strongest": 5, "kinetic_energy_and_motion": "F 60%, Ga 22%, Mg 18%"}, {"frequency_cm-1": 205, "symmetry": "B1", "area_percent_of_strongest": "<1", "kinetic_energy_and_motion": "F 80%"}, {"frequency_cm-1": 209, "symmetry": "B3", "area_percent_of_strongest": "<1", "kinetic_energy_and_motion": "F 77%, Mg 21%"}, {"frequency_cm-1": 217, "symmetry": "A", "area_percent_of_strongest": 31, "kinetic_energy_and_motion": "F 53%, Ga 47%"}, {"frequency_cm-1": 225, "symmetry": "B3", "area_percent_of_strongest": 1, "kinetic_energy_and_motion": "F 43%, Ga 34%, Mg 23%"}, {"frequency_cm-1": 230, "symmetry": "A", "area_percent_of_strongest": 19, "kinetic_energy_and_motion": "F 56%, Mg 40%"}, {"frequency_cm-1": 239, "symmetry": "B2", "area_percent_of_strongest": "<1", "kinetic_energy_and_motion": "F 54%, Ga 45%"}, {"frequency_cm-1": 243, "symmetry": "B3", "area_percent_of_strongest": 2, "kinetic_energy_and_motion": "F 52%, Mg 27%, Ga 20%"}, {"frequency_cm-1": 259, "symmetry": "B2", "area_percent_of_strongest": "<1", "kinetic_energy_and_motion": "F 93%"}, {"frequency_cm-1": 262, "symmetry": "B1", "area_percent_of_strongest": "<1", "kinetic_energy_and_motion": "F 65%, Ga 25%"}, {"frequency_cm-1": 278, "symmetry": "B3", "area_percent_of_strongest": 3, "kinetic_energy_and_motion": "F 94%"}, {"frequency_cm-1": 285, "symmetry": "A", "area_percent_of_strongest": 18, "kinetic_energy_and_motion": "F 89%"}, {"frequency_cm-1": 292, "symmetry": "B1", "area_percent_of_strongest": 3, "kinetic_energy_and_motion": "F 84%"}, {"frequency_cm-1": 324, "symmetry": "B2", "area_percent_of_strongest": "<1", "kinetic_energy_and_motion": "F 97%"}, {"frequency_cm-1": 336, "symmetry": "B2", "area_percent_of_strongest": 4, "kinetic_energy_and_motion": "F 71%, Mg 22%"}, {"frequency_cm-1": 337, "symmetry": "B1", "area_percent_of_strongest": 1, "kinetic_energy_and_motion": "F 50%, Mg 48%; stretches Mg–F"}, {"frequency_cm-1": 344, "symmetry": "A", "area_percent_of_strongest": 33, "kinetic_energy_and_motion": "F 97%"}, {"frequency_cm-1": 345, "symmetry": "B3", "area_percent_of_strongest": 1, "kinetic_energy_and_motion": "F 72%, Mg 25%; stretches Mg–F"}, {"frequency_cm-1": 369, "symmetry": "A", "area_percent_of_strongest": 11, "kinetic_energy_and_motion": "F 79%, Mg 19%; stretches Mg–F"}, {"frequency_cm-1": 371, "symmetry": "B3", "area_percent_of_strongest": "<1", "kinetic_energy_and_motion": "F 65%, Mg 28%; stretches Mg–F"}, {"frequency_cm-1": 380, "symmetry": "B1", "area_percent_of_strongest": "<1", "kinetic_energy_and_motion": "F 77%, Mg 20%; stretches Mg–F and Ga–F"}, {"frequency_cm-1": 406, "symmetry": "B3", "area_percent_of_strongest": "<1", "kinetic_energy_and_motion": "F 70%, Ga 28%; stretches Ga–F"}, {"frequency_cm-1": 407, "symmetry": "B2", "area_percent_of_strongest": "<1", "kinetic_energy_and_motion": "F 65%, Mg 35%; stretches Mg–F and Ga–F"}, {"frequency_cm-1": 414, "symmetry": "B1", "area_percent_of_strongest": "<1", "kinetic_energy_and_motion": "Mg 51%, F 33%, Ga 17%; stretches Mg–F"}, {"frequency_cm-1": 420, "symmetry": "A", "area_percent_of_strongest": 52, "kinetic_energy_and_motion": "F 79%, Mg 21%; stretches Mg–F"}, {"frequency_cm-1": 430, "symmetry": "B3", "area_percent_of_strongest": "<1", "kinetic_energy_and_motion": "Mg 52%, F 27%, Ga 21%; stretches Mg–F"}, {"frequency_cm-1": 448, "symmetry": "A", "area_percent_of_strongest": 37, "kinetic_energy_and_motion": "F 65%, Ga 26%; stretches Ga–F"}, {"frequency_cm-1": 449, "symmetry": "B2", "area_percent_of_strongest": "<1", "kinetic_energy_and_motion": "F 89%; stretches Mg–F"}, {"frequency_cm-1": 492, "symmetry": "B1", "area_percent_of_strongest": "<1", "kinetic_energy_and_motion": "F 90%; stretches Ga–F"}, {"frequency_cm-1": 523, "symmetry": "B2", "area_percent_of_strongest": "<1", "kinetic_energy_and_motion": "F 93%; stretches Ga–F"}, {"frequency_cm-1": 586, "symmetry": "B1", "area_percent_of_strongest": "<1", "kinetic_energy_and_motion": "F 79%, Ga 16%; stretches Ga–F"}, {"frequency_cm-1": 589, "symmetry": "B3", "area_percent_of_strongest": "<1", "kinetic_energy_and_motion": "F 79%, Ga 16%; stretches Ga–F"}, {"frequency_cm-1": 594, "symmetry": "A", "area_percent_of_strongest": 100, "kinetic_energy_and_motion": "F 88%; stretches Ga–F and Mg–F"}, {"frequency_cm-1": 620, "symmetry": "B2", "area_percent_of_strongest": "<1", "kinetic_energy_and_motion": "F 92%; stretches Ga–F"}], "optical_modes_by_where_symmetry_allows_them": {"Raman": "9A", "Raman and infrared": "11B1 + 9B2 + 10B3"}, "mean_electronic_permittivity": 2.13}, "ground_state": {"method": "r²SCAN", "program": "dft", "energy_above_hull_meV_per_atom": 17, "magnetic_order": "none"}, "notes_on_the_results": {"notes": ["In the vibration at 594 cm⁻¹, with the largest move of an atom taken as 0.1 Å, the first-order changes of length include −0.01 to +0.10 Å for Ga–F (1.84 to 1.97 Å long, and changing most at 1.84) and −0.12 to +0.03 Å for Mg–F (1.93 to 2.06 Å long, and changing most at 1.93).", "For the three strongest lines, the sites with at least 15% of the kinetic energy are: F3 (71%) and F2 (16%) in the A line at 594 cm⁻¹; F2 (59%), Mg (21%) and F3 (20%) in the A line at 420 cm⁻¹; F3 (28%), Ga (26%), F2 (21%) and F1 (16%) in the A line at 448 cm⁻¹. An element's sites are numbered in the structure's order.", "Polar modes are given at their transverse frequencies, with only the Raman area that is scattered within about 15 cm⁻¹ of those. Their longitudinal and oblique waves scatter at other frequencies, up to 664 cm⁻¹, and are left out of the lines, the total and the shares.", "A separate calculation of its harmonic spectrum, by frozen waves, found no imaginary mode at its own wavevectors."]}, "run_times": {"this_property": ["r²SCAN DFPT Γ-point phonons, permittivity and Born charges with their ground state (14 atoms, 75 k-points, further k-points of its own for the field's response): 27 s on 16 vCPUs (AMD EPYC).", "r²SCAN DFPT Raman tensors and χ⁽²⁾ with their ground state (14 atoms, 24 k-points, 5×5×5 k-mesh for the density and further k-points of its own for the field's response): 66 s on 16 vCPUs (Intel Xeon).", "Together these used 25 vCPU-minutes."]}}